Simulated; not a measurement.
{"formula": "Rb2PaNpTe4", "space_group": "P2/m", "property": "plasma frequency and Fermi velocity", "method": {"name": "r²SCAN+rVV10", "program": "The DFT code and BoltzTraP2 26.3.1", "known_error": "In our tests on 28 metals, its plasma frequencies missed the measured ones by 13% in the median and were mostly too high, most of all in the magnets Fe and FeSn, at 1.7 and 2.6 times the measured."}, "notes": ["BoltzTraP2 interpolated the bands from 511 irreducible k-points. The sums over the Fermi surface are at 300 K, without spin–orbit coupling. The plasma frequency is Drude's, unscreened. All electrons are taken to have one mean free path λ, which isn't calculated. Correlations that make electrons heavier are left out.", "In reality an actinide's 5f bands are much changed by spin–orbit coupling and by correlation, which are left out, so these figures are only a rough guide wherever those bands reach the Fermi level.", "These are the figures of the magnetic order that is given, and can change much with that order.", "The remaining notes are on the crystal's structure and ground state.", "Few compounds of Pa have been made, so a missing competing phase is likelier than usual.", "A partly filled 5f shell has several states in r²SCAN, and a calculation can end in one that is up to 0.1 eV per atom above the lowest, with another gap and another ranking of the magnetic orders. In our tests, r²SCAN's volumes for metals with moments on uranium, plutonium or americium ran from 6% too small to 15% too large.", "The ground state's moments on protactinium and neptunium are the spins alone, without the orbital moments that spin–orbit coupling brings. The real moments on protactinium and neptunium, and their order, may be quite different, and in many such metals they vanish.", "DFT can miss strong correlation in the 5f bands of protactinium and neptunium, so the real states at the Fermi level may be quite different.", "r²SCAN+rVV10 can give a metal moments that are too large, or that the real one lacks, and can choose the wrong order."], "caution": "Some of these results are doubtful; see the notes after them.", "structure": {"cell": {"a": 7.918, "b": 4.495, "c": 8.909, "beta": 106.61}, "sites": [["Rb", "1a", 0, 0, 0], ["Rb", "1e", 0.5, 0.5, 0], ["Pa", "1f", 0, 0.5, 0.5], ["Np", "1g", 0.5, 0, 0.5], ["Te", "2m", 0.235, 0, 0.7083], ["Te", "2n", 0.2605, 0.5, 0.2915]], "relaxed_in": "r²SCAN+rVV10", "starting_structure": "a calculated one from the Alexandria database"}, "values": {"plasma_frequency_eV": 0.83, "rms_fermi_velocity_1e5_m_per_s": 1.97, "resistivity_times_mean_free_path_1e-16_ohm_m2": 153, "lowest_plasma_frequency_eV": 0.54, "highest_plasma_frequency_eV": 1.08, "resistivity_times_mean_free_path_along_best_axis_1e-16_ohm_m2": 100, "resistivity_times_mean_free_path_along_worst_axis_1e-16_ohm_m2": 359, "spin_polarisation_of_current_percent": 100}, "ground_state": {"method": "r²SCAN+rVV10", "program": "dft", "energy_above_hull_meV_per_atom": 10, "magnetic_order": "ferromagnetic", "kind_of_order_is_decided_in_this_method": false}, "notes_on_the_results": {"notes": ["The plasma frequency is 1.08 eV at 8° from a, 0.78 along b and 0.54 at 8° from the normal to the ab plane, with a root mean square of 0.83.", "The resistivity times λ is 100 × 10⁻¹⁶ Ω m² at 5° from a, 145 along b and 359 at 5° from the normal to the ab plane, with a harmonic mean of 153.", "The mean plasma frequency is 0.83 eV for the majority spin and 0.00 eV for the minority spin, which add in squares. In these sums the two spins have 0.26 and 0.00 states per eV and atom. With one relaxation time, the current's spin polarisation is 100%, in favour of the majority spin.", "In this method it has few carriers, whose number rests on a slight overlap of the bands, so these figures are only rough.", "The remaining notes are on the crystal's structure and ground state.", "The magnetic order is undecided, since the lowest states are too close to rank with confidence.", "Spin–orbit coupling takes the ground state's density of states at the Fermi level from 0.27 to 0.10 per eV per atom."]}, "run_times": {"this_property": ["r²SCAN+rVV10 single point with band energies, 5 runs (8 atoms, 288 k-points, spin-polarised): from 2.8 min (bands at 77 k-points) to 5.8 min (bands at 194 k-points) on 16 vCPUs (Intel Xeon), summing to 21 min.", "BoltzTraP2, band interpolation and Boltzmann transport, 3 runs (8 atoms, 8 bands): from 2 s (77 irreducible k-points) to 3 s (511 irreducible k-points) on 4 vCPUs (AMD EPYC), summing to 8 s.", "Together these used 5.5 vCPU-hours."]}}